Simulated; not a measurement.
{"formula": "Ga2O3", "crystal": "α-Ga2O3", "space_group": "R-3c", "property": "how much a point defect lowers the lattice thermal conductivity", "of": {"defect": "As on Ga's site", "site": "12c (0, 0, 0.1448)", "charge": 0, "unpaired_electrons": 0, "guest's_distance_from_that_site_in_r²SCAN_Å": 0.03, "masses_amu": {"As": 74.9, "Ga": 69.7}, "1e20_per_cm3_as_percent_of_the_atoms": 0.097}, "series": ["Defects on Ga's site in α-Ga2O3, at a charge of 0, as scatterers of heat", "As on Ga's site in α-Ga2O3, at each charge, as a scatterer of heat", "As on Ga's site in different crystals, at a charge of 0, as a scatterer of heat"], "method": {"programs": "VASP 6.6.1 for the forces, phono3py 4.13 for three-phonon scattering and the Boltzmann equation, FourPhonon 1.3 for four-phonon scattering, and our own scripts for the sum over the three lowest branches, isotope scattering (by Tamura's formula), relaxations, force constants and T-matrix", "steps": ["The defect's spin and starting structure were taken from a separate search of ours in VASP, among several structures. By that search's energies in r²SCAN, set against HSE06's band edges, this is its stable charge for Fermi levels from 3.44 to 4.64 eV above the valence-band top, in a gap of 4.64 eV.", "It was relaxed in r²SCAN in supercells of 80 and 160 sites, and from r²SCAN's structure in HSE06 and in PBEsol in 80, each at that method's own lattice constants. Its distances and stretching constants are given for the large supercell in r²SCAN, and for the small one in the other two.", "In each of those, force constants were calculated for the guest and its first neighbours, and for any far-moved or spin-bearing atoms and their neighbours, by moves of ±0.02 Å, with symmetry used for equivalent atoms. In r²SCAN's small supercell that was done for the nearest 11 atoms, out to about the second neighbours, and every method takes the outer ones' part from there. HSE06 and PBEsol take the change from the small supercell to the large one from r²SCAN. Further out, to about 8 Å, the change in the force constants comes from the defect's strain and the pure crystal's third-order constants.", "Each phonon's rate of scattering is the T-matrix's, which holds to all orders for one defect in an endless crystal (after Mingo and others, 2010). It's averaged over the defect's orientations, multiplied by the concentration, and added to the phonon's other rates. A rate that is given for a frequency is a weighted mean over the phonons within about 12% of it, each scaled to it as the fourth power (or within about 20% and as the square, for the pure crystal's). So near a sharp resonance it can be far from the rate at that very frequency. Mass and bonds interfere, so their separate parts don't add up to the whole. A resonance here is a frequency at which one scattering channel's phase shift rises through an odd multiple of π/2, where that channel scatters as strongly as it can. It may be sharp or very broad, and is counted only if the shift goes on by at least 0.1π before it falls back. The shifts are found with the crystal's spectrum smoothed over about 0.2% of its highest frequency, so a resonance that needs a sharper feature of that spectrum, such as a flat band's edge, isn't counted. In 200 tests on coarser grids of frequencies and wavevectors, 96% gave the same result within 3%. In the others the lowest resonance moved by up to 60%, or was found on only one grid.", "The pure crystal was relaxed in each method, at 0 K and with no thermal expansion. HSE06's was relaxed in r²SCAN with the hybrid's change in the forces and stress added, as found in a supercell of 80 atoms.", "Its harmonic force constants come from moving each atom by ±0.02 Å, in r²SCAN in a supercell of 160 atoms. HSE06's and PBEsol's are those, plus the method's own difference from r²SCAN in 80 atoms. Each supercell has one k-point, away from Γ, and a cutoff of 420 eV. The dipoles' long-range part has VASP's Born charges in PBEsol, and the electronic permittivity in r²SCAN from our DFT code. It's multiplied by 1.05 in HSE06 and 0.90 in PBEsol, as fitted to their distant force constants.", "Its third- and fourth-order constants were fitted to the forces in small, randomly shaken supercells, in r²SCAN and in PBEsol. HSE06 has no fit of its own. It takes r²SCAN's, with the third order multiplied by 0.96, the ratio of the two methods' cubic forces in one shaken supercell.", "The conductivity is the lattice's alone, with three-phonon, four-phonon and natural isotope scattering, and is a mean over directions unless one is named. Relaxation times were summed over a mesh of 2,535 wavevectors, except in the three lowest branches, which our own script summed over 6,000 distinct ones that crowd towards Γ. There the three- and four-phonon rates are interpolated, with the three-phonon ones near Γ calculated on meshes two and four times as fine. For longer waves than were calculated, both are taken to fall as the square of the frequency. What the full solution of the Boltzmann equation adds to the relaxation times' result was taken from a mesh of 441 wavevectors, and the tunnelling between branches was added."], "known_error": "This method missed our pass mark against measurements at 300 K. For 11 impurities that give few free carriers, r²SCAN's added thermal resistivity is typically off by a factor of 1.6, either way, where the mark was 1.5. The worst three are off by 2.5 to 3, and the conductivity itself typically by 22%. Of 21 pairs of their samples that differ clearly, 15 are in the right order. A twelfth impurity gave no result. No oxide is in that check. The change in the force constants is cut off beyond the nearest atoms, in every method alike. Against r²SCAN's own forces for a frozen sound wave, on ten dopants, that put the bonds' part of the scattering off by about 10% in the middle of the acoustic band, and by a typical factor of 1.5 (2.7 at worst) at the lowest frequencies tested, either way. Against published calculations of 12 defects, r²SCAN's added resistivity is within 40% for nine. For three shallow dopants it's about two to four times smaller than theirs, which we haven't explained."}, "results": {"r²SCAN": {"mean_conductivity_at_300_K_W_per_m_K": {"pure": 16.2, "1e17 per cm³": 16.2, "1e18 per cm³": 16.2, "1e19 per cm³": 15.9, "1e20 per cm³": 14.0, "1e21 per cm³": 8.85}, "defects_per_cm3_that_lower_it_by": {"a tenth": 6.6e+19, "half": "over 1e21"}, "with_1e20_defects_per_cm3": {"fall_at_300_K_percent": 14, "added_thermal_resistivity_at_300_K_m_K_per_kW": 9.6, "conductivity_at_300_K_with_part_of_the_scattering_W_per_m_K": {"the change of mass alone": 16.2, "the change of the bonds alone": 14.1}, "other_conductivities_W_per_m_K": {"across c, at 300 K": {"pure": 16.4, "with_defects": 14.1}, "along c, at 300 K": {"pure": 15.7, "with_defects": 13.8}, "at 200 K": {"pure": 28.0, "with_defects": 22.1}, "at 400 K": {"pure": 11.6, "with_defects": 10.4}, "at 600 K": {"pure": 7.45, "with_defects": 7.0}, "with boundaries that limit free paths to 20 nm, at 300 K": {"pure": 5.98, "with_defects": 5.48}, "with boundaries that limit free paths to 100 nm, at 300 K": {"pure": 9.24, "with_defects": 8.05}, "with boundaries that limit free paths to 1000 nm, at 300 K": {"pure": 13.1, "with_defects": 11.1}}, "below_which_half_of_the_heat_is_carried_by_relaxation_times_at_300_K": {"frequency_THz": {"pure": 2.6}, "free_path_nm": {"pure": 65}}, "mean_scattering_rates_of_phonons_at_300_K_per_ns": {"1.5 THz": {"by_the_defects": 2.0, "by_their_mass_alone": 0.0014, "by_their_bonds_alone": 2.0, "in_the_pure_crystal": 40}, "2 THz": {"by_the_defects": 10, "by_their_mass_alone": 0.0051, "by_their_bonds_alone": 9.5, "in_the_pure_crystal": 70}, "3 THz": {"by_the_defects": 140, "by_their_mass_alone": 0.04, "by_their_bonds_alone": 130, "in_the_pure_crystal": 180}, "4 THz": {"by_the_defects": 80, "by_their_mass_alone": 0.29, "by_their_bonds_alone": 80, "in_the_pure_crystal": 370}, "6 THz": {"by_the_defects": 40, "by_their_mass_alone": 0.51, "by_their_bonds_alone": 38, "in_the_pure_crystal": 420}, "8 THz": {"by_the_defects": 59, "by_their_mass_alone": 0.67, "by_their_bonds_alone": 58, "in_the_pure_crystal": 850}}}, "lowest_resonance": {"frequency_THz": 2.9}, "the_guest's_neighbours": [{"to": "3 O", "distance_Å": 2.06, "stretching_constant_eV_per_Å2": 1.4}, {"to": "3 O", "distance_Å": 2.17, "stretching_constant_eV_per_Å2": 0.4}], "Ga's_neighbours_in_the_pure_crystal": [{"to": "3 O", "distance_Å": 1.93, "stretching_constant_eV_per_Å2": 6.8}, {"to": "3 O", "distance_Å": 2.07, "stretching_constant_eV_per_Å2": 1.5}], "principal_stiffnesses_against_moving_that_atom_alone_eV_per_Å2": {"As": [13.3, 14.2, 14.2], "Ga in the pure crystal": [15.2, 19.5, 19.5]}}, "HSE06": {"mean_conductivity_at_300_K_W_per_m_K": {"pure": 14.6, "1e17 per cm³": 14.6, "1e18 per cm³": 14.5, "1e19 per cm³": 14.2, "1e20 per cm³": 12.4, "1e21 per cm³": 7.58}, "defects_per_cm3_that_lower_it_by": {"a tenth": 5.7e+19, "half": "over 1e21"}, "with_1e20_defects_per_cm3": {"fall_at_300_K_percent": 15, "added_thermal_resistivity_at_300_K_m_K_per_kW": 12, "conductivity_at_300_K_with_part_of_the_scattering_W_per_m_K": {"the change of mass alone": 14.6, "the change of the bonds alone": 12.4}, "other_conductivities_W_per_m_K": {"across c, at 300 K": {"pure": 14.7, "with_defects": 12.4}, "along c, at 300 K": {"pure": 14.4, "with_defects": 12.3}, "at 200 K": {"pure": 24.8, "with_defects": 19.0}, "at 400 K": {"pure": 10.4, "with_defects": 9.3}, "at 600 K": {"pure": 6.83, "with_defects": 6.36}, "with boundaries that limit free paths to 20 nm, at 300 K": {"pure": 5.68, "with_defects": 5.21}, "with boundaries that limit free paths to 100 nm, at 300 K": {"pure": 8.57, "with_defects": 7.42}, "with boundaries that limit free paths to 1000 nm, at 300 K": {"pure": 11.9, "with_defects": 9.96}}, "below_which_half_of_the_heat_is_carried_by_relaxation_times_at_300_K": {"frequency_THz": {"pure": 2.6}, "free_path_nm": {"pure": 58}}, "mean_scattering_rates_of_phonons_at_300_K_per_ns": {"1.5 THz": {"by_the_defects": 3.6, "by_their_mass_alone": 0.0015, "by_their_bonds_alone": 3.5, "in_the_pure_crystal": 47}, "2 THz": {"by_the_defects": 26, "by_their_mass_alone": 0.0053, "by_their_bonds_alone": 24, "in_the_pure_crystal": 82}, "3 THz": {"by_the_defects": 91, "by_their_mass_alone": 0.044, "by_their_bonds_alone": 88, "in_the_pure_crystal": 220}, "4 THz": {"by_the_defects": 79, "by_their_mass_alone": 0.33, "by_their_bonds_alone": 79, "in_the_pure_crystal": 420}, "6 THz": {"by_the_defects": 43, "by_their_mass_alone": 0.51, "by_their_bonds_alone": 41, "in_the_pure_crystal": 470}, "8 THz": {"by_the_defects": 67, "by_their_mass_alone": 0.65, "by_their_bonds_alone": 67, "in_the_pure_crystal": 980}}}, "lowest_resonance": {"frequency_THz": 2.5}, "the_guest's_neighbours": [{"to": "1 O", "distance_Å": 1.97, "stretching_constant_eV_per_Å2": 2.9}, {"to": "1 O", "distance_Å": 2.01, "stretching_constant_eV_per_Å2": 1.9}, {"to": "1 O", "distance_Å": 2.04, "stretching_constant_eV_per_Å2": 1.6}, {"to": "1 O", "distance_Å": 2.18, "stretching_constant_eV_per_Å2": 0.0}, {"to": "1 O", "distance_Å": 2.2, "stretching_constant_eV_per_Å2": -0.2}, {"to": "1 O", "distance_Å": 2.22, "stretching_constant_eV_per_Å2": -0.1}], "Ga's_neighbours_in_the_pure_crystal": [{"to": "3 O", "distance_Å": 1.92, "stretching_constant_eV_per_Å2": 6.3}, {"to": "3 O", "distance_Å": 2.08, "stretching_constant_eV_per_Å2": 1.1}], "principal_stiffnesses_against_moving_that_atom_alone_eV_per_Å2": {"As": [14.2, 15.4, 15.6], "Ga in the pure crystal": [14.7, 19.1, 19.1]}}, "PBEsol": {"mean_conductivity_at_300_K_W_per_m_K": {"pure": 15.1, "1e17 per cm³": 15.1, "1e18 per cm³": 15.1, "1e19 per cm³": 15.0, "1e20 per cm³": 14.0, "1e21 per cm³": 9.89}, "defects_per_cm3_that_lower_it_by": {"a tenth": 1.4e+20, "half": "over 1e21"}, "with_1e20_defects_per_cm3": {"fall_at_300_K_percent": 7.5, "added_thermal_resistivity_at_300_K_m_K_per_kW": 5.4, "conductivity_at_300_K_with_part_of_the_scattering_W_per_m_K": {"the change of mass alone": 15.1, "the change of the bonds alone": 14.0}, "other_conductivities_W_per_m_K": {"across c, at 300 K": {"pure": 15.4, "with_defects": 14.3}, "along c, at 300 K": {"pure": 14.4, "with_defects": 13.3}, "at 200 K": {"pure": 26.0, "with_defects": 22.7}, "at 400 K": {"pure": 10.8, "with_defects": 10.2}, "at 600 K": {"pure": 6.99, "with_defects": 6.77}, "with boundaries that limit free paths to 20 nm, at 300 K": {"pure": 5.72, "with_defects": 5.4}, "with boundaries that limit free paths to 100 nm, at 300 K": {"pure": 8.75, "with_defects": 8.07}, "with boundaries that limit free paths to 1000 nm, at 300 K": {"pure": 12.3, "with_defects": 11.3}}, "below_which_half_of_the_heat_is_carried_by_relaxation_times_at_300_K": {"frequency_THz": {"pure": 2.5}, "free_path_nm": {"pure": 62}}, "mean_scattering_rates_of_phonons_at_300_K_per_ns": {"1.5 THz": {"by_the_defects": 1.0, "by_their_mass_alone": 0.0017, "by_their_bonds_alone": 1.0, "in_the_pure_crystal": 43}, "2 THz": {"by_the_defects": 3.7, "by_their_mass_alone": 0.006, "by_their_bonds_alone": 3.6, "in_the_pure_crystal": 75}, "3 THz": {"by_the_defects": 52, "by_their_mass_alone": 0.052, "by_their_bonds_alone": 46, "in_the_pure_crystal": 200}, "4 THz": {"by_the_defects": 66, "by_their_mass_alone": 0.41, "by_their_bonds_alone": 65, "in_the_pure_crystal": 380}, "6 THz": {"by_the_defects": 23, "by_their_mass_alone": 0.54, "by_their_bonds_alone": 20, "in_the_pure_crystal": 420}, "8 THz": {"by_the_defects": 65, "by_their_mass_alone": 0.64, "by_their_bonds_alone": 64, "in_the_pure_crystal": 940}}}, "lowest_resonance": {"frequency_THz": 3.3}, "the_guest's_neighbours": [{"to": "3 O", "distance_Å": 2.06, "stretching_constant_eV_per_Å2": 2.1}, {"to": "3 O", "distance_Å": 2.16, "stretching_constant_eV_per_Å2": 0.9}], "Ga's_neighbours_in_the_pure_crystal": [{"to": "3 O", "distance_Å": 1.93, "stretching_constant_eV_per_Å2": 6.1}, {"to": "3 O", "distance_Å": 2.08, "stretching_constant_eV_per_Å2": 1.3}], "principal_stiffnesses_against_moving_that_atom_alone_eV_per_Å2": {"As": [13.5, 14.6, 14.6], "Ga in the pure crystal": [13.8, 18.0, 18.0]}}}, "agreement": "At 300 K, 1e20 of these defects per cm³ lower the mean conductivity by 14% in r²SCAN, 15% in HSE06 and 7.5% in PBEsol. So the methods disagree on the added resistivity, whose largest value is 2.28 times the smallest. Beside that of the Ga that it replaces, the guest's mean stiffness is 23% lower in r²SCAN, 15% lower in HSE06 and 14% lower in PBEsol. In every method the change of the bonds alone scatters more than that of mass. The lowest resonance is at 2.9 THz in r²SCAN, 2.5 THz in HSE06 and 3.3 THz in PBEsol.", "structure": {"host": {"cell_in_Å": {"r²SCAN": {"a": 4.996, "c": 13.465}, "HSE06": {"a": 4.986, "c": 13.454}, "PBEsol": {"a": 5.004, "c": 13.452}}, "sites_in_r²SCAN": [["Ga", "12c", 0.0, 0.0, 0.1448], ["O", "18e", 0.3033, 0.0, 0.25]], "starting_structure": "a measured one from the Crystallography Open Database"}, "the_guest's_place_in_r²SCAN_as_fractions_of_the_cell": [0.0, 0.0, 0.142], "nearby_atoms_in_r²SCAN_in_Å_from_the_guest_with_x_along_a_and_y_in_the_plane_of_a_and_b": [["As", 0.0, 0.0, 0.0], ["O", 1.06, 1.56, -0.83], ["O", -1.88, 0.14, -0.83], ["O", 0.82, -1.7, -0.83], ["O", 1.56, 0.03, 1.5], ["O", -0.81, 1.34, 1.5], ["O", -0.76, -1.37, 1.51], ["Ga", 0.0, 0.0, 2.89], ["Ga", -2.53, 1.46, 0.62], ["Ga", 0.01, -2.92, 0.62], ["Ga", 2.53, 1.46, 0.62]]}, "notes": {"on all the methods": ["These values are for this defect alone, spread at random, with no clusters or precipitates. The higher concentrations may be far more than the crystal can dissolve.", "Spin–orbit coupling is left out.", "In r²SCAN, the added resistivity at 1e20 per cm³ changes by 1.2% without the finest mesh of wavevectors, by relaxation times, and by 10% if the second neighbours' own force constants come from the strain alone.", "One of the pure crystal's shear moduli can be found from its long waves in two ways, which elasticity requires to agree. As speeds of sound, they differ by 13% in r²SCAN, probably from errors in the supercell's most distant force constants. ", "The pure crystal's own force constants and scattering rates were calculated once beforehand, in 842 core-hours, which the runs below leave out."]}, "run_times": ["r²SCAN relaxation in VASP (80 atoms): 989 s on 16 vCPUs (AMD EPYC).", "r²SCAN force constants in VASP, 2 runs (80 atoms): 899 to 3,034 s each on 16 vCPUs (AMD EPYC).", "the change in the force constants, and the supercell's stability, 4 runs: 1 to 2 s each on 4 vCPUs (AMD EPYC, Intel Xeon).", "r²SCAN relaxation in VASP (160 atoms): 1,042 s on 32 vCPUs (AMD EPYC).", "r²SCAN force constants in VASP, 3 runs (160 atoms): 1,922 to 2,395 s each on 32 vCPUs (Intel Xeon).", "the T-matrix, and the Boltzmann equation in phono3py, 3 runs: 210 to 288 s each on 16 vCPUs (AMD EPYC, Intel Xeon).", "the scattering's phase shifts, for any resonances, 3 runs: 62 to 70 s each on 16 vCPUs (AMD EPYC).", "HSE06 relaxation in VASP, 4 runs (80 atoms): 384 to 1,783 s each on 32 vCPUs (AMD EPYC, Intel Xeon).", "HSE06 force constants in VASP, 7 runs (80 atoms): 1,694 to 2,745 s each on 32 vCPUs (AMD EPYC, Intel Xeon).", "PBEsol relaxation in VASP (80 atoms): 541 s on 16 vCPUs (AMD EPYC).", "PBEsol force constants in VASP (80 atoms): 1,009 s on 16 vCPUs (AMD EPYC)."]}